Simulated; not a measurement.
{"formula": "Sr2Ag2NiO2Se2", "space_group": "I4/mmm", "property": "dielectric response", "method": {"name": "r²SCAN finite displacements for the vibrations and the Born charges, by forces and Berry phases, and PBEsol+U (U = 6.2 eV on Ni) perturbation theory for the electronic permittivity, at 0 K, in its magnetic order and averaged over that order's domains", "program": "dft", "known_error": "In our tests on magnetic insulators, nearly all with a U, PBEsol's electronic permittivity on its own structures was typically 17% above the measured one (17 crystals, whose mean errors ran from 5 to 40%), and in CrN, where it stood in as it does here, both permittivities were about 35% above those of one measured film."}, "notes": ["The indices and the reflectance, at normal incidence, hold well below the gap and above the vibrations, and the polarisability is by Clausius and Mossotti's relation. A single permittivity is a mean over directions, and the single index and the reflectance follow from the mean electronic permittivity. The principal indices are listed lowest first, and the birefringence is their spread.", "Tensors have x along a and y in the plane of a and b, and a Born tensor is that of the atom at its site's listed position, with a row for each direction of the field.", "The listed frequencies are harmonic, at Γ and transverse, with each degenerate set given once. Stability away from Γ wasn't calculated.", "The remaining notes are on the crystal's structure and ground state.", "r²SCAN can choose the wrong magnetic order, or give one to a crystal that really has none."], "caution": "Some of these results are doubtful; see the notes after them.", "values": {"static_permittivity": null, "electronic_permittivity": 7.93, "ionic_permittivity": null, "refractive_index": 2.82, "principal_refractive_indices": [2.755, 2.755, 2.932], "birefringence": 0.176, "reflectance_below_the_gap": 0.226, "electronic_polarisability_Å3_per_formula_unit": 27.1, "static_permittivity_tensor": null, "electronic_permittivity_tensor": [[7.59, 0, 0], [0, 7.59, 0], [0, 0, 8.59]], "born_charges_e": [{"site": "Ag", "mean": 1.1, "tensor": [[1.17, 0, 0], [0, 1.17, 0], [0, 0, 0.97]]}, {"site": "Sr", "mean": 2.74, "tensor": [[2.65, 0, 0], [0, 2.65, 0], [0, 0, 2.93]]}, {"site": "Ni", "mean": 2.37, "tensor": [[1.98, 0, 0], [0, 1.98, 0], [0, 0, 3.17]]}, {"site": "O", "mean": -2.7, "tensor": [[-2.17, 0, 0], [0, -3.1, 0], [0, 0, -2.82]]}, {"site": "Se", "mean": -2.33, "tensor": [[-2.17, 0, 0], [0, -2.17, 0], [0, 0, -2.66]]}], "infrared_active_frequencies_cm-1": [23, 44, 111, 120, 138, 172, 325, 348, 444], "permittivity_that_each_adds": null, "other_optical_frequencies_cm-1": [66, 77, 112, 146, 154, 201, 255], "highest_polar_longitudinal_frequency_cm-1": 464}, "structure": {"cell": {"a": 4.102, "c": 19.357}, "sites": [["Ag", "4d", 0, 0.5, 0.25], ["Sr", "4e", 0, 0, 0.4187], ["Ni", "2a", 0, 0, 0], ["O", "4c", 0, 0.5, 0], ["Se", "4e", 0, 0, 0.1537]], "relaxed_in": "r²SCAN", "starting_structure": "a calculated one from the Open Quantum Materials Database"}, "ground_state": {"method": "r²SCAN", "program": "dft", "energy_above_hull_meV_per_atom": 22, "magnetic_order": "antiferromagnetic"}, "notes_on_the_results": {"notes": ["Perturbation theory here doesn't take r²SCAN with spin, so the electronic permittivity is PBEsol+U's, on the same structure. HSE06 gave no electronic permittivity. The response to a field didn't converge with the k-points of our usual mesh, and no finer one was run. So PBEsol stood in for HSE06, with a U of 6.2 eV on Ni. In our tests PBEsol+U's value was 8 to 34% above HSE06's in seven magnets, and 81% in one with a narrow gap, so it doesn't compare well with another crystal's in HSE06.", "The static permittivity is too unsure to count as a result. It rests on a polar vibration so soft, at 23 cm⁻¹, that a small error in the forces would change it by more than a fifth. As calculated, the static permittivity would be 17.6 in the plane of a and b and 139 along c, with a mean of 58.1. The polar vibrations' mean frequency, weighted by what each adds and taken over inverse squares, is only roughly 26 cm⁻¹.", "The lowest optical vibration's kinetic energy is 71% Ni and 19% Se, and the highest one's 93% O.", "With so narrow a gap the electronic permittivity can be far off.", "Whether it has a gap depends on its magnetic state, since it is a metal in at least one other that was tried.", "The structure's symmetry forbids piezoelectricity.", "For comparison, the crystal was relaxed again and calculated wholly in PBEsol, with a U of 6.2 eV on Ni. Its volume there is 3.0% smaller. Its gap on the k-mesh is then 0.73 eV. That gives a mean electronic permittivity of 7.88 and a static one of 22.1, with the lowest vibration at 49 cm⁻¹. That relaxation, and any run in PBEsol with phonons or Berry phases, count in this record's times, but not in its values.", "A separate calculation in HSE06, on the structure that is given, and free to go on to a finer k-mesh, gave a mean electronic permittivity of 6.23.", "The remaining notes are on the crystal's structure and ground state.", "Without a U, the gap in r²SCAN of a compound with moments on an open d shell can be several times too narrow."]}, "run_times": {"this_property": ["r²SCAN finite-difference Γ-point phonons with their ground state, 2 runs (18 atoms, spin-polarised): 6.9 min (64 k-points) and 25 min (280 k-points) on 16 vCPUs (AMD EPYC).", "r²SCAN single point with Berry-phase polarisation, 13 runs (18 atoms, 7×7×7 k-mesh, spin-polarised): 41 s to 3.4 min each on 16 vCPUs (AMD EPYC), summing to 26 min.", "HSE06 single point (18 atoms, 32 k-points, spin-polarised): 53 s on 16 vCPUs (AMD EPYC).", "HSE06 DFPT permittivity and Born charges with their ground state (18 atoms, 32 k-points, spin-polarised): 41 min on 32 vCPUs (AMD EPYC).", "PBEsol+U single point (18 atoms, 32 k-points, spin-polarised): 20 s on 4 vCPUs (AMD EPYC).", "PBEsol+U search for the lowest filling of the orbitals, 3 runs (18 atoms, 15 k-points, spin-polarised, light settings): 7 s to 2.7 min each on 4 vCPUs (AMD EPYC), summing to 3.0 min.", "PBEsol+U single point, 13 runs (18 atoms, spin-polarised): from 9 s (24 k-points, light settings) to 57 s (128 k-points) on 4 vCPUs (AMD EPYC), summing to 4.9 min.", "PBEsol+U single point (18 atoms, 160 k-points, spin-polarised): 21 s on 16 vCPUs (AMD EPYC).", "PBEsol+U single point with band energies, 6 runs (18 atoms, 128 k-points, spin-polarised): from 18 s (bands at 5 k-points) to 32 s (bands at 102 k-points) on 16 vCPUs (AMD EPYC), summing to 2.4 min.", "PBEsol+U DFPT permittivity and Born charges with their ground state (18 atoms, 128 k-points, 405-point k-mesh for the density and further k-points of its own for the field's response, spin-polarised): 9.1 min on 32 vCPUs (Intel Xeon).", "PBEsol+U DFPT permittivity and Born charges with their ground state (18 atoms, 480 k-points, further k-points of its own for the field's response, spin-polarised): 16 min on 16 vCPUs (AMD EPYC).", "PBEsol+U relaxation (18 atoms, 75 k-points, spin-polarised, 6 steps): 20 s on 16 vCPUs (AMD EPYC).", "PBEsol+U DFPT Γ-point phonons, permittivity and Born charges with their ground state (18 atoms, 128 k-points, 768-point k-mesh for the field's response in a reduced basis, spin-polarised): 19 min on 32 vCPUs (AMD EPYC).", "Together these used 58 vCPU-hours."]}}